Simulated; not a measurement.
{"formula": "CsK2NbO4", "space_group": "I-42m", "property": "Bader charges", "method": {"name": "r²SCAN, with Bader's analysis of the density", "program": "our DFT code", "known_error": "In our tests on over 100 crystals, our DFT code's and VASP's mean charges of an element differed by 0.01 e in the median, and by about 0.3 e at most, in perchlorates, where our DFT code's match a calculation with all the electrons."}, "notes": ["A Bader charge is not an oxidation state: in a salt it's usually smaller, and in an alloy it also counts how the atoms share the space.", "Our own script averages the atoms' charges, and gives any maximum of the density on a bond between two like atoms of a non-metal or metalloid to those atoms.", "The remaining notes are on the crystal's structure and ground state.", "In a wide-gap oxide of Ti, V, Nb, Ta, Mo or W, the gap in r²SCAN is typically 0 to 15% below the measured edge of absorption, by our tests."], "structure": {"cell": {"a": 6.531, "c": 8.069}, "sites": [["Cs", "2a", 0, 0, 0], ["K", "4d", 0, 0.5, 0.25], ["Nb", "2b", 0, 0, 0.5], ["O", "8i", 0.1657, 0.1657, 0.3696]], "relaxed_in": "r²SCAN", "starting_structure": "a calculated one from the Alexandria database"}, "values": {"mean_charges_e": {"Cs": 0.86, "K": 0.85, "Nb": 2.61, "O": -1.29}, "mean_basin_volumes_Å3": {"Cs": 36.6, "K": 20.8, "Nb": 12.2, "O": 20.4}}, "ground_state": {"method": "r²SCAN", "program": "our DFT code", "energy_above_hull_meV_per_atom": 2, "magnetic_order": "none"}, "run_times": {"this_property": ["Our DFT code, r²SCAN single point with Bader charges (8 atoms, 6×6×6 k-mesh): 18 s on 4 vCPUs (Intel Xeon)."]}}